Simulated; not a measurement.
{"formula": "Ca2PdCu3P4", "space_group": "P-4m2", "property": "orbital make-up of the electronic states", "method": {"name": "r²SCAN, with Löwdin's projections of the states", "program": "our DFT code", "known_error": "In our tests on 61 crystals, our DFT code and VASP agreed within 0.05 eV on a centre and 1 point on a share nine times in ten, but another choice of orbitals often changes a share by 10 to 60% of itself, and typically moves a centre by 0.1 eV, or by 0.3 for an early metal's d and 0.7 for a metal's p."}, "notes": ["Our DFT code projects the states on free atoms' orbitals, made orthogonal by Löwdin's method, and our own script averages over energy, so counts and shares are approximate.", "A shell's centre is the mean energy of the middle 80% of its filled states, over all its element's atoms, and its marks are the means around their 10% and 90% points. Its count includes its share of the bonds, so a formally empty shell has one too.", "Energies are from the Fermi level, and states are counted down to −12 eV, or −17 for P 3p. A shell may have gaps between its marks, so its centre is a mean and needn't be a level. Weight in a distant band can pull a mark far out, and the centre too.", "Densities of states are of both spins, and are converged to about 5%, except beside narrow peaks and in dips. Those at the Fermi level are averaged over about 0.1 eV, so beside a steep edge they take in its tail.", "The rest of the states lies in shells that aren't named, such as most elements' outer s, or in no orbital, as between the atoms. Most metals' empty p shells aren't projected on, so their neighbours' counts and shares take in part of that weight.", "The empty d shell of Ca is projected on for the shares, and not for the counts.", "The d shell of Ca is wide enough to take in part of the neighbours' states, so its weight at the Fermi level can be too high."], "structure": {"cell": {"a": 4.095, "c": 9.601}, "sites": [["Ca", "2g", 0, 0.5, 0.2542], ["Pd", "1a", 0, 0, 0], ["Cu", "1b", 0.5, 0.5, 0], ["Cu", "2g", 0, 0.5, 0.6235], ["P", "1c", 0.5, 0.5, 0.5], ["P", "1d", 0, 0, 0.5], ["P", "2g", 0, 0.5, 0.862]], "relaxed_in": "r²SCAN", "starting_structure": "a calculated one from the Alexandria database"}, "values": {"filled_shells": {"Pd 4d": {"electrons_per_atom": 9.3, "centre_eV": -3.63, "lower_mark_eV": -5.6, "upper_mark_eV": -1.3}, "Cu 3d": {"electrons_per_atom": 9.7, "centre_eV": -3.72, "lower_mark_eV": -5.2, "upper_mark_eV": -2.2}, "P 3p": {"electrons_per_atom": 4.1, "centre_eV": -3.96, "lower_mark_eV": -6.6, "upper_mark_eV": -0.8}}, "states_at_the_fermi_level_per_eV_per_atom": 0.37, "mean_states_per_eV_per_atom_in_ranges_from_the_fermi_level": {"−1.5 to 0 eV": 0.46, "−0.3 to 0 eV": 0.39, "0 to 0.3 eV": 0.37, "0 to 1.5 eV": 0.22}, "shares_at_the_fermi_level_percent": {"P 3p": 52, "Cu 3d": 15, "Pd 4d": 13, "Ca 3d": 10, "the rest": 10}, "states_at_the_fermi_level_per_eV_per_atom_of_its_element": {"Ca 3d": 0.18, "Pd 4d": 0.46, "Cu 3d": 0.19, "P 3p": 0.48}}, "ground_state": {"method": "r²SCAN", "program": "our DFT code", "energy_above_hull_meV_per_atom": 95, "magnetic_order": "none"}, "notes_on_the_results": {"notes": ["Within 1.5 eV of the Fermi level the density of states, per eV and atom and averaged over about 0.1 eV, is highest (0.57) at −1.10 eV. Within 1.5 eV of the Fermi level it is lowest (0.10) at +1.35 eV."]}, "run_times": {"this_property": ["Our DFT code, r²SCAN single point with density of states, 2 runs (10 atoms, 324 k-points, 1,792-point k-mesh for the density of states): 22 to 27 s each on 16 vCPUs (AMD EPYC).", "Of these, the runs added for the analysis of the shells (methods run: r²SCAN) used 7.2 vCPU-minutes.", "Of these, the runs added for the analysis of the Fermi level (methods run: r²SCAN) used 5.9 vCPU-minutes.", "A calculation may also rest on runs that weren't added for it."]}}